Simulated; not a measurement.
{"formula": "NaSr4B3N6", "space_group": "Im-3m", "property": "dielectric response", "method": {"name": "r²SCAN perturbation theory, at 0 K", "program": "dft", "known_error": "In our tests against measurements, in r²SCAN, electronic permittivities of main-group and closed-shell compounds were typically 4% too high (65 crystals), and static ones under 20 were 4% off (85, mostly measured at room temperature)."}, "notes": ["The indices and the reflectance, at normal incidence, hold well below the gap and above the vibrations, and the polarisability is by Clausius and Mossotti's relation.", "Tensors have x along a and y in the plane of a and b, and a Born tensor is that of the atom at its site's listed position, with a row for each direction of the field.", "The listed frequencies are harmonic, at Γ and transverse, with each degenerate set given once. Stability away from Γ wasn't calculated.", "The remaining notes are on the crystal's structure and ground state.", "The gap in r²SCAN is typically 20 to 30% too narrow, by our tests."], "structure": {"cell": {"a": 7.536}, "sites": [["Na", "2a", 0, 0, 0], ["Sr", "8c", 0.25, 0.25, 0.25], ["B", "6b", 0, 0.5, 0.5], ["N", "12e", 0.3222, 0, 0]], "relaxed_in": "r²SCAN", "starting_structure": "a measured one from the Crystallography Open Database"}, "values": {"static_permittivity": 12.1, "electronic_permittivity": 3.81, "ionic_permittivity": 8.27, "refractive_index": 1.95, "principal_refractive_indices": [1.953, 1.953, 1.953], "birefringence": 0.0, "reflectance_below_the_gap": 0.104, "electronic_polarisability_Å3_per_formula_unit": 24.7, "static_permittivity_tensor": [[12.1, 0, 0], [0, 12.1, 0], [0, 0, 12.1]], "electronic_permittivity_tensor": [[3.81, 0, 0], [0, 3.81, 0], [0, 0, 3.81]], "born_charges_e": [{"site": "Na", "mean": 1.2}, {"site": "Sr", "mean": 2.44, "tensor": [[2.44, -0.09, -0.09], [-0.09, 2.44, -0.09], [-0.09, -0.09, 2.44]]}, {"site": "B", "mean": 0.7, "tensor": [[2.96, 0, 0], [0, -0.43, 0], [0, 0, -0.43]]}, {"site": "N", "mean": -2.18, "tensor": [[-2.89, 0, 0], [0, -1.83, 0], [0, 0, -1.83]]}], "infrared_active_frequencies_cm-1": [139, 187, 240, 278, 602, 1714], "permittivity_that_each_adds": [0.0, 6.34, 1.26, 0.46, 0.07, 0.14], "other_optical_frequencies_cm-1": [79, 97, 138, 220, 225, 329, 609, 1065, 1074], "highest_polar_longitudinal_frequency_cm-1": 1746}, "ground_state": {"method": "r²SCAN", "program": "dft", "energy_above_hull_meV_per_atom": 0, "magnetic_order": "none"}, "notes_on_the_results": {"notes": ["Of the 8.27 that the ions add to the mean permittivity, 6.34 comes from the vibration at 187 cm⁻¹ (kinetic energy 45% N, 31% Sr and 16% B) and 1.26 from that at 240 cm⁻¹ (54% N, 20% B and 20% Na). The polar vibrations' mean frequency, weighted by what each adds and taken over inverse squares, is 199 cm⁻¹.", "The lowest optical vibration's kinetic energy is 100% Sr, and the highest one's 72% B and 28% N.", "The structure's symmetry forbids piezoelectricity."]}, "run_times": {"this_property": ["r²SCAN DFPT Γ-point phonons, permittivity and Born charges with their ground state (14 atoms, 4×4×4 k-mesh, further k-points of its own for the field's response): 17 s on 16 vCPUs (AMD EPYC)."]}}